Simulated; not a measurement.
{"formula": "La2MgNi2", "space_group": "P4/mbm", "property": "surface energy and work function", "of": {"face": "(2 0 1)", "termination": "Ni, with La at 0.23 Å beneath it as cut"}, "method": {"name": "r²SCAN on a slab", "program": "dft", "known_error": "In our r²SCAN tests, work functions were 0.2 eV too low on average and up to 0.7 (37 faces of 16 crystals), and five elements' mean surface energies within 21% of measurement; compounds' are untested."}, "notes": ["The slab has no spin, so any moment that Ni would take up at the face is left out.", "The surface stress is rough: in our test on one face of a metal, it went from 0.8 to 1.9 N/m with the mesh and the thickness.", "The cut breaks 14.4 La–Ni (2.97 to 2.99 Å), 12.0 La–La (3.74 to 3.99 Å), 9.6 La–Mg (3.43 Å) and 4.8 Mg–Ni (3.05 Å) bonds per nm², for the two new faces together.", "The slab is bare and stoichiometric. A learned potential (PET-OMat) chose its cut and starting positions, from which r²SCAN relaxed it, with its middle held. A reconstruction may have been missed, and no other thickness was tried."], "caution": "The crystal's structure or ground state is in some doubt; see the notes after the results.", "structure": {"cell": {"a": 7.632, "c": 3.89}, "sites": [["La", "4g", 0.1732, 0.6732, 0], ["Mg", "2b", 0, 0, 0.5], ["Ni", "4h", 0.3809, 0.8809, 0.5]], "relaxed_in": "r²SCAN", "starting_structure": "a calculated one from the Materials Project", "slab": {"atoms": 40, "thickness_A": 10.9, "surface_cell": {"a": 7.63, "b": 10.9, "gamma": 90.0}}}, "values": {"surface_energy_J_per_m2": 0.92, "work_function_eV": 2.96, "tensile_surface_stress_averaged_over_directions_N_per_m": 0.3, "outer_atoms_move_out_from_slab_middle_A": {"Ni": -0.39}}, "ground_state": {"method": "r²SCAN", "program": "dft", "energy_above_hull_meV_per_atom": 0, "magnetic_order": "none"}, "notes_on_the_results": {"notes": ["The remaining notes are on the crystal's structure and ground state.", "Learned potentials relaxed some other structures of this formula and put them higher, and DFT didn't calculate them, so one may still be lower."]}, "run_times": {"this_property": ["The learned potential PET-OMat, first guess at the structure, which DFT may not use (10 atoms): 8 s on 4 vCPUs (Intel Xeon).", "The learned potential PET-OMat, screening and relaxations of candidate slabs, 3 runs (at most 112 atoms): from 54 s (1 face) to 4.0 min (11 faces) on 16 vCPUs, summing to 5.8 min.", "r²SCAN relaxation in a fixed cell, 5 runs (cell with vacuum): from 47 s (20 atoms, 50 k-points, 4 steps) to 2.6 min (40 atoms, 30 k-points, 8 steps) on 16 vCPUs (AMD EPYC), summing to 7.4 min.", "r²SCAN single point, 9 runs: from 21 s (10 atoms, 1,008 k-points) to 84 s (40 atoms, 56 k-points, cell with vacuum) on 16 vCPUs (AMD EPYC), summing to 7.8 min.", "Together these used 5.6 vCPU-hours.", "These runs were for 5 cuts of its faces together."]}}